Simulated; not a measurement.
{"formula": "Ba5SiO4Cl6", "space_group": "C2/c", "property": "spin–orbit splittings at the band edges", "method": {"name": "r²SCAN with spin–orbit coupling", "program": "dft", "known_error": "In our tests on 11 semiconductors with no atom heavier than tellurium, r²SCAN's split-off energies were typically 5% under the measured ones (in Carrier and Wei, arXiv:cond-mat/0403409), while its gaps are usually too narrow, and its spin splittings have had only one test against measurement (Sakano et al., arXiv:1205.3005)."}, "notes": ["The bands, and so the gap, were made self-consistent with spin–orbit coupling, with no atom moved.", "The crystal has an inversion, which with time reversal keeps every level twofold, so no band's spins are split.", "The remaining notes are on the crystal's structure and ground state.", "The gap in r²SCAN is typically 20 to 30% too narrow, by our tests."], "structure": {"cell": {"a": 9.485, "b": 14.791, "c": 11.777, "beta": 104.7}, "sites": [["Ba", "4e", 0, 0.7019, 0.25], ["Ba", "8f", 0.0541, 0.1271, 0.4803], ["Ba", "8f", 0.1535, 0.4225, 0.1334], ["Si", "4e", 0, 0.9227, 0.25], ["O", "8f", 0.0786, 0.02, 0.8674], ["O", "8f", 0.1211, 0.1438, 0.7145], ["Cl", "4c", 0.25, 0.25, 0], ["Cl", "4e", 0, 0.2584, 0.25], ["Cl", "8f", 0.1314, 0.3499, 0.5498], ["Cl", "8f", 0.1771, 0.4713, 0.8674]], "relaxed_in": "r²SCAN", "starting_structure": "a measured one from the Crystallography Open Database"}, "values": {"r²SCAN_gap_without_the_coupling_eV": 5.36, "r²SCAN_gap_with_the_coupling_eV": 5.37, "valence_top_at": "Γ", "conduction_bottom_at": "Γ", "valence_spin_splitting_meV": 0, "valence_spin_splitting_coefficient_α_eV_Å": 0, "conduction_spin_splitting_meV": 0, "conduction_spin_splitting_coefficient_α_eV_Å": 0}, "ground_state": {"method": "r²SCAN", "program": "dft", "energy_above_hull_meV_per_atom": 0, "magnetic_order": "none"}, "notes_on_the_results": {"notes": ["Without the coupling, neither edge is a threefold level that lies clear of the other bands, so no split-off energy is given."]}, "run_times": {"this_property": ["r²SCAN+SOC single point with band energies (32 atoms, 12 k-points, with a search for the band edges over many further k-points): 64 s on 16 vCPUs (AMD EPYC)."]}}